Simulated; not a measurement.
{"formula": "Ta6FeAl", "space_group": "Pm-3", "property": "orbital make-up of the electronic states", "method": {"name": "r²SCAN, with Löwdin's projections of the states", "program": "our DFT code", "known_error": "In our tests on 61 crystals, our DFT code and VASP agreed within 0.05 eV on a centre and 1 point on a share nine times in ten, but another choice of orbitals often changes a share by 10 to 60% of itself, and typically moves a centre by 0.1 eV, or by 0.3 for an early metal's d and 0.7 for a metal's p."}, "notes": ["Our DFT code projects the states on free atoms' orbitals, made orthogonal by Löwdin's method, and our own script averages over energy, so counts and shares are approximate.", "A shell's centre is the mean energy of the middle 80% of its filled states, over all its element's atoms, and its marks are the means around their 10% and 90% points. Its count includes its share of the bonds, so a formally empty shell has one too.", "Energies are from the Fermi level, and states are counted down to −12 eV, or −17 for Ta 5d and Al 3p. A shell may have gaps between its marks, so its centre is a mean and needn't be a level. Weight in a distant band can pull a mark far out, and the centre too.", "Densities of states are of both spins, and are converged to about 5%, except beside narrow peaks and in dips. Those at the Fermi level are averaged over about 0.1 eV, so beside a steep edge they take in its tail.", "The rest of the states lies in shells that aren't named, such as most elements' outer s, or in no orbital, as between the atoms. Most metals' empty p shells aren't projected on, so their neighbours' counts and shares take in part of that weight.", "These states are calculated without spin–orbit coupling, which would split Ta 5d.", "The remaining notes are on the crystal's structure and ground state.", "r²SCAN puts the magnetic metals Cr, Fe and Co too low in energy beside many of their compounds, so one that has been made can seem unstable, most of all where that element is among its competing phases.", "r²SCAN can give a metal moments that are too large, or that the real one lacks, and can choose the wrong order."], "values": {"filled_shells": {"Ta 5d": {"electrons_per_atom": 4.1, "centre_eV": -2.12, "lower_mark_eV": -4.4, "upper_mark_eV": -0.6}, "Fe 3d": {"electrons_per_atom": 6.7, "centre_eV": -2.28, "lower_mark_eV": -3.8, "upper_mark_eV": -0.6}, "Al 3p": {"electrons_per_atom": 2.4, "centre_eV": -3.12, "lower_mark_eV": -5.6, "upper_mark_eV": -1.1}}, "states_at_the_fermi_level_per_eV_per_atom": 0.72, "mean_states_per_eV_per_atom_in_ranges_from_the_fermi_level": {"−1.5 to 0 eV": 1.01, "−0.3 to 0 eV": 0.66, "0 to 0.3 eV": 0.73, "0 to 1.5 eV": 0.69}, "shares_at_the_fermi_level_percent": {"Ta 5d": 76, "Fe 3d": 8, "Al 3p": 3, "the rest": 13}, "states_at_the_fermi_level_per_eV_per_atom_of_its_element": {"Ta 5d": 0.73, "Fe 3d": 0.44, "Al 3p": 0.19}}, "structure": {"cell": {"a": 5.13}, "sites": [["Ta", "6f", 0.2463, 0, 0.5], ["Fe", "1a", 0, 0, 0], ["Al", "1b", 0.5, 0.5, 0.5]], "relaxed_in": "r²SCAN", "starting_structure": "a guess, made by putting other elements into a known structure and scaling its cell"}, "ground_state": {"method": "r²SCAN", "program": "our DFT code", "energy_above_hull_meV_per_atom": 66, "magnetic_order": "antiferromagnetic"}, "notes_on_the_results": {"notes": ["Within 1.5 eV of the Fermi level the density of states, per eV and atom and averaged over about 0.1 eV, is highest (1.61) at −1.10 eV. It stays above half of that from −2.93 to −0.38 eV, which reaches beyond those 1.5 eV. Within 1.5 eV of the Fermi level it is lowest (0.38) at +1.40 eV."]}, "run_times": {"this_property": ["Our DFT code, r²SCAN single point with density of states (16 atoms, 6×6×6 k-mesh, 11×11×11 k-mesh for the density of states, spin-polarised): 29 s on 16 vCPUs (AMD EPYC)."]}}